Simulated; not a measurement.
{"formula": "Cs3BiSb2O6", "space_group": "P-3m1", "property": "refractive index and optical absorption", "method": {"name": "r²SCAN by independent particles, moved to HSE06's gap, without excitons, local fields, phonons or spin–orbit coupling", "program": "dft", "known_error": "In our tests on 54 crystals with direct gaps over 1.2 eV, it missed the refractive index measured below the gap by 3% on average, while Abbe numbers were about a quarter too high, and absorption near the edge was often only half the measured."}, "notes": ["Local fields, which are strong in a molecule or a molecular ion, would lower the index most along its bonds, and can halve the birefringence. If p, d or f levels of Bi and Sb form a band edge, spin–orbit coupling mixes them, which can shrink the spread between polarisations.", "The onsets share the error of HSE06's gap. In our tests on 56 compounds of Tl, Pb or Bi, HSE06 without spin–orbit coupling missed the measured gap by 0.5 eV on average, and was usually too wide.", "The remaining notes are on the crystal's structure and ground state.", "The gap in r²SCAN is typically 20 to 30% too narrow, by our tests.", "With spin–orbit coupling a gap in r²SCAN is usually too narrow, so it needn't be nearer the real one than the gap without."], "caution": "Some of these results are doubtful; see the notes after them.", "values": {"refractive_index_at_long_wavelengths": 2.07, "electronic_permittivity": 4.27, "refractive_index_at_589_nm": 2.22, "refractive_index_at_589_nm_by_polarisation": {"across c": 2.28, "along c": 2.11}, "birefringence_at_long_wavelengths": 0.099, "birefringence_at_589_nm": 0.169, "abbe_number": null, "onset_of_direct_absorption_at_1_per_μm_eV": 2.33, "onset_above_band_gap_eV": 0.03, "onset_of_direct_absorption_at_10_per_μm_eV": 3.4, "direct_absorption_at_589_nm_per_μm": 0, "efficiency_of_an_ideal_solar_cell_0.5_μm_thick_by_direct_absorption_percent": 15.3}, "structure": {"cell": {"a": 6.339, "c": 7.925}, "sites": [["Cs", "1a", 0, 0, 0], ["Cs", "2d", "1/3", "2/3", 0.3316], ["Bi", "1b", 0, 0, 0.5], ["Sb", "2d", "1/3", "2/3", 0.7874], ["O", "6i", 0.1752, 0.8248, 0.6763]], "relaxed_in": "r²SCAN", "starting_structure": "a guess, made by putting other elements into another crystal's structure, and relaxing or resizing it with learned potentials"}, "ground_state": {"method": "r²SCAN", "program": "dft", "energy_above_hull_meV_per_atom": 11, "magnetic_order": "none"}, "notes_on_the_results": {"notes": ["Every transition is moved up by 0.50 eV, which makes the least direct gap 2.30 eV, as in HSE06. That is also its band gap.", "The transition across r²SCAN's least direct gap, at A, is allowed: its Kane energy 2|p|²/m is 3.68 eV, as a mean over polarisations (5.5 across c and 0.00 along c). That is summed over the 2 transitions within about 0.03 eV of the lowest.", "Some polarisation reaches 1 per μm at 2.32 eV, and at 2.76 eV all of them do, a spread of 0.44 eV. By axis, it is first reached at 2.32 eV across c and 2.76 eV along c.", "Up to 9 eV, the mean ε₂, smoothed by 0.1 eV, has peaks of 4.5 at 4.8 eV and 3.4 at 6.8 eV.", "The mean index rises by 0.1484 from 656 to 486 nm, for an Abbe number of 8.3, which doesn't count, since the crystal absorbs at or near those wavelengths.", "Sunlight (AM1.5G) offers 8.9 mA/cm² above the band gap of 2.30 eV, of which a film 500 nm thick on a mirror, with no reflection at its front, absorbs 8.3. With only the radiative loss of a perfect absorber with that gap, a film's efficiency would be 15.3%.", "Spin–orbit coupling, which is left out, narrows the least direct gap by 0.67 eV, and may move the onsets by as much. The absorption at 589 nm could then be much stronger. A solar cell's efficiency could be far from this one."]}, "run_times": {"this_property": ["HSE06 single point with band energies (12 atoms, 36 k-points, bands at 1 k-point): 18 s on 16 vCPUs (Intel Xeon).", "r²SCAN single point with independent-particle optics (12 atoms, 72 k-points, 106 bands, k·p interpolation between the k-points): 39 s on 4 vCPUs (Intel Xeon).", "r²SCAN single point with independent-particle optics (12 atoms, 72 k-points, 1 k-point for the optics, 21 empty bands): 8 s on 4 vCPUs (AMD EPYC).", "Together these used 7.9 vCPU-minutes."]}}